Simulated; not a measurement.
{"formula": "FrK2PdF5", "space_group": "P4/mbm", "property": "refractive index and optical absorption", "method": {"name": "r²SCAN by independent particles, moved to HSE06's gap, without excitons, local fields, phonons or spin–orbit coupling", "program": "dft", "known_error": "In our tests on 54 crystals with direct gaps over 1.2 eV, it missed the refractive index measured below the gap by 3% on average, while Abbe numbers were about a quarter too high, and absorption near the edge was often only half the measured."}, "notes": ["If this gap lies between the filled and the empty d levels of Pd, excitations within that shell can absorb light far below it.", "The onsets share the error of HSE06's gap. We have no test on such crystals, and in our tests on nine compounds of Pd, Pt or Ir without moments, none an oxide, fluoride or chloride, HSE06 missed the measured gap by 0.3 eV on average, either way.", "The remaining notes are on the crystal's structure and ground state.", "Nearly all the compounds of Fr from which the hull is built are copies of like elements' compounds, so a missing competing phase is likelier than usual.", "In our tests on compounds of Rh, Ir, Pd, Pt or Au with oxygen or a halogen, the gap in r²SCAN was typically 30 to 50% narrower than HSE06's, which may itself be too wide.", "With spin–orbit coupling a gap in r²SCAN is usually too narrow, so it needn't be nearer the real one than the gap without."], "caution": "Some of these results are doubtful; see the notes after them.", "values": {"refractive_index_at_long_wavelengths": 1.56, "electronic_permittivity": 2.45, "refractive_index_at_589_nm": 1.58, "refractive_index_at_589_nm_by_polarisation": {"across c": 1.57, "along c": 1.59}, "birefringence_at_long_wavelengths": 0.022, "birefringence_at_589_nm": 0.024, "abbe_number": 59, "onset_of_direct_absorption_at_1_per_μm_eV": 5.22, "onset_above_band_gap_eV": 0.61, "onset_of_direct_absorption_at_10_per_μm_eV": 7.18, "direct_absorption_at_589_nm_per_μm": 0, "efficiency_of_an_ideal_solar_cell_0.5_μm_thick_by_direct_absorption_percent": 0.0}, "structure": {"cell": {"a": 7.39, "c": 6.225}, "sites": [["Fr", "2a", 0, 0, 0], ["K", "4h", 0.1765, 0.6765, 0.5], ["Pd", "2d", 0, 0.5, 0], ["F", "2b", 0, 0, 0.5], ["F", "8k", 0.3703, 0.8703, 0.2286]], "relaxed_in": "r²SCAN", "starting_structure": "a guess, made by putting other elements into another crystal's structure, with its cell estimated from like compounds, by learned potentials and a fit to DFT's volumes"}, "ground_state": {"method": "r²SCAN", "program": "dft", "energy_above_hull_meV_per_atom": 0, "magnetic_order": "none"}, "notes_on_the_results": {"notes": ["Every transition is moved up by 1.86 eV, which makes the least direct gap 4.62 eV, as in HSE06. That is also its band gap, to within 0.02 eV.", "The transition across r²SCAN's least direct gap, at A, is forbidden or nearly so: its Kane energy 2|p|²/m is under 0.01 eV. No transition at that point up to 3.0 eV higher has a mean Kane energy of 1 eV.", "Direct absorption that is under 1 per μm, but can still matter in a thick piece, begins at the least direct gap of 4.62 eV.", "The polarisations' onsets lie close together: their spread, from where one reaches 1 per μm to where all do, is 0.02 eV.", "Up to 12 eV, the mean ε₂, smoothed by 0.1 eV, has peaks of 0.14 at 5.4 eV, 1.4 at 7.5 eV, 6.8 at 8.3 eV and 1.4 at 11.0 eV.", "Spin–orbit coupling, which is left out, narrows the least direct gap by 0.12 eV, and may move the onsets by as much."]}, "run_times": {"this_property": ["HSE06 single point with band energies (18 atoms, 36 k-points, bands at 6 k-points): 17 s on 32 vCPUs (AMD EPYC).", "r²SCAN single point with independent-particle optics, 2 runs (18 atoms, 48 k-points): 28 s (1 k-point for the optics, 42 empty bands) and 12 min (77 empty bands, k·p interpolation between the k-points) on 4 vCPUs (Intel Xeon).", "Together these used 57 vCPU-minutes."]}}